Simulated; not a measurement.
{"formula": "Fe2RuSi", "space_group": "P4mm", "property": "band gap", "method": {"name": "HSE06, without phonons or spin–orbit coupling", "program": "dft", "known_error": "In our tests HSE06 closed several narrow gaps, of up to 0.3 eV, and an optical one of 0.75 eV. A zero can also be false where the real crystal has a lower symmetry."}, "notes": ["The remaining notes are on the crystal's structure and ground state.", "r²SCAN puts the magnetic metals Cr, Fe and Co too low in energy beside many of their compounds, so one that has been made can seem unstable, most of all where that element is among its competing phases.", "r²SCAN can give a metal moments that are too large, or that the real one lacks, and can choose the wrong order."], "caution": "The crystal's structure or ground state is in some doubt; see the notes after the results.", "values": {"band_gap_eV": 0.0}, "structure": {"cell": {"a": 2.914, "c": 5.629}, "sites": [["Fe", "1a", 0, 0, 0], ["Fe", "1b", 0.5, 0.5, 0.2383], ["Ru", "1a", 0, 0, 0.5192], ["Si", "1b", 0.5, 0.5, 0.7657]], "relaxed_in": "r²SCAN", "starting_structure": "a calculated one from the Alexandria database"}, "ground_state": {"method": "r²SCAN", "program": "dft", "energy_above_hull_meV_per_atom": 87, "band_gap_eV": 0.0, "magnetic_order": "antiferromagnetic"}, "notes_on_the_results": {"notes": ["The remaining notes are on the crystal's structure and ground state.", "Another structure of this formula, one built by analogy in space group F-43m, lies 54 meV per atom below the crystal."]}, "run_times": {"this_property": ["HSE06 single point with band energies (8 atoms, 243 k-points, bands at 9 k-points, spin-polarised): 57 s on 16 vCPUs (Intel Xeon).", "HSE06 single point (8 atoms, 243 k-points, spin-polarised): 36 s on 16 vCPUs (Intel Xeon).", "Together these used 25 vCPU-minutes."]}}